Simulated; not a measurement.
{"formula": "V2O5", "space_group": "Pmmn", "property": "relaxed structure and ground state", "method": {"name": "optB88-vdW", "program": "VASP 6.6.1", "in_general": "The crystal is relaxed with density functional theory in VASP, a plane-wave PAW code, using optB88-vdW, a nonlocal van der Waals functional, with spin. DFT starts from a learned potential's guess (PET-MAD or PET-OMat) where that lies near the starting structure, and from the starting structure too where the guess goes far. A few collinear magnetic orders are tried wherever a moment survives, and the relaxation keeps the starting symmetry unless such an order lowers it. All this is at 0 K, for perfectly ordered crystals, without zero-point energy, spin–orbit coupling or a Hubbard U. VASP gives the energies, forces and stresses, and our own optimiser moves the atoms and the cell, with the stress corrected for the finite cutoff."}, "structure": {"origin_choice": 2, "cell": {"a": 3.55, "b": 11.659, "c": 4.327}, "sites": [["V", "4e", 0.25, 0.1022, 0.1117], ["O", "2a", 0.25, 0.25, 1.0048], ["O", "4e", 0.25, 0.1044, 0.4795], ["O", "4e", 0.25, 0.5686, 0.997]], "relaxed_in": "optB88-vdW", "starting_structure": "a measured one from the Crystallography Open Database", "before_relaxation": {"space_group": "Pmmn", "origin_choice": 2, "cell": {"a": 3.564, "b": 11.512, "c": 4.368}, "sites": [["V", "4e", 0.25, 0.1012, 0.1083], ["O", "2a", 0.25, 0.25, 0.999], ["O", "4e", 0.25, 0.1043, 0.469], ["O", "4e", 0.25, 0.5689, 0.997]]}}, "values": {"volume_Å3_per_atom": 12.79, "density_g_per_cm3": 3.37, "formation_energy_eV_per_atom": -2.494, "band_gap_eV": 1.73, "least_direct_gap_eV": 2.02, "magnetic_order": "none"}, "measured": ["Measured at 292 K: a = 3.564 Å, b = 11.512 Å and c = 4.368 Å (Enjalbert and Galy, Acta Crystallographica C, 1986; COD 2020756). The relaxed volume is 0.1% smaller. In the measured cell, the relaxed fractional coordinates put every atom within 0.05 Å of its measured place."], "notes_on_the_results": {"notes": ["Relaxed V₂O₅: space group Pmmn, 14 atoms in the primitive cell, 12.79 Å³ per atom, 3.37 g/cm³", "Neighbours: V has 5 O (1 at 1.59 and 4 at 1.78 to 2.05 Å) [distorted VO₅ square pyramid; 1 more O at 2.74 Å]. O1 has 2 V at 1.78 Å (150° apart). O2 has 1 V at 1.59 Å. O3 has 3 V (2 at 1.88 and 1 at 2.05 Å). The shortest V–V distance is 3.13 Å.", "The strongest bonds, judged by their lengths, form layers, and the shortest contact between those is V–O at 2.74 Å. The longer bonds between the layers would make it count as three-dimensional if all were about 0.1 Å shorter, so calling it layered says little about how firmly the layers hold.", "Formation energy: −2.494 eV per atom, from bcc V (space group Im-3m) and O₂ molecules.", "Magnetism: no moments survive from a start with parallel spins.", "Band gap (optB88-vdW): 1.73 eV, indirect, from a point near k = (0.45, 0, 0.5) to Γ. The least direct gap is 2.02 eV, at the zone-boundary point k = (0, 0, 0.5). Here k is in the reciprocal axes of the conventional cell."]}, "run_times": {"this_calculation": ["VASP, optB88-vdW single point (14 atoms, 24 k-points, spin-polarised, light settings): 66 s on 16 vCPUs (AMD EPYC).", "The learned potential PET-OMat, finite-difference Hessian to precondition DFT's relaxation, 3 runs (14 atoms): 8 to 10 s each on 4 vCPUs (AMD EPYC), summing to 28 s.", "VASP, optB88-vdW relaxation, 3 runs (14 atoms): from 3.9 min (32 k-points, 3 steps) to 8.2 min (24 k-points, 10 steps) on 16 vCPUs (AMD EPYC), summing to 18 min.", "VASP, optB88-vdW single point with band energies (14 atoms, 48 k-points, bands at 109 k-points): 4.1 min on 16 vCPUs (AMD EPYC).", "Together these used 6.2 vCPU-hours."]}}